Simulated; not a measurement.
{"formula": "SrLaCuSe2S", "space_group": "Cmcm", "property": "infrared spectrum", "method": {"name": "r²SCAN+rVV10, from the harmonic vibrations at Γ and the Born charges, with the response to a field in r²SCAN", "program": "dft", "known_error": "In our tests of r²SCAN on 200 measured infrared and Raman lines of 41 crystals, half of the frequencies were within 1.6% and nine in ten within 7%, soft ones worst, but no intensity was compared with a measurement."}, "notes": ["By symmetry, the optical modes are 5Ag + 4B1g + B2g + 5B3g, seen in Raman spectra alone; 6B1u + 6B2u + 4B3u, seen in infrared spectra alone; and 2Au, seen in neither.", "Only a few kinds of bond are examined in naming a mode's motion, so it may also stretch others.", "The lines are at their harmonic, transverse frequencies. Stability away from Γ wasn't calculated. Intensities are areas, averaged over directions and for a mole of the formula as it's written. A relative one has the largest as 100, and is null where symmetry forbids the line. Brackets give the direction of the field that is absorbed. Only the main shares of the kinetic energy are given.", "The remaining notes are on the crystal's structure and ground state.", "r²SCAN+rVV10 puts Cu's and Ag's filled d levels too high, so such a compound's gap is typically 0.6 to 1.1 eV too narrow, and can close."], "caution": "Some of these results are doubtful; see the notes after them.", "structure": {"cell": {"a": 4.136, "b": 13.277, "c": 10.838}, "sites": [["Sr", "4c", 0, 0.2622, 0.25], ["La", "4a", 0, 0, 0], ["Cu", "4c", 0, 0.5279, 0.25], ["Se", "8f", 0, 0.3523, 0.5773], ["S", "4c", 0, 0.9292, 0.25]], "relaxed_in": "r²SCAN+rVV10", "starting_structure": "a calculated one from the Open Quantum Materials Database"}, "values": {"infrared_active_lines": 16, "strongest_line_cm-1": 251, "its_intensity_km_per_mol": 362, "total_intensity_km_per_mol": 1583, "highest_polar_longitudinal_frequency_cm-1": 293, "lines": [{"frequency_cm-1": 57, "symmetry": "B1u (∥ c)", "relative_intensity": 2, "raman_active": false, "kinetic_energy": "La 43%, Se 28%, Sr 22%"}, {"frequency_cm-1": 63, "symmetry": "Au", "relative_intensity": null, "raman_active": false, "kinetic_energy": "La 58%, Se 42%"}, {"frequency_cm-1": 65, "symmetry": "B1g", "relative_intensity": null, "raman_active": true, "kinetic_energy": "Cu 87%"}, {"frequency_cm-1": 66, "symmetry": "B3g", "relative_intensity": null, "raman_active": true, "kinetic_energy": "Sr 59%, Se 35%"}, {"frequency_cm-1": 70, "symmetry": "B3u (∥ a)", "relative_intensity": 0, "raman_active": false, "kinetic_energy": "Cu 85%"}, {"frequency_cm-1": 75, "symmetry": "Ag", "relative_intensity": null, "raman_active": true, "kinetic_energy": "Cu 49%, Se 22%, Sr 22%"}, {"frequency_cm-1": 85, "symmetry": "B1g", "relative_intensity": null, "raman_active": true, "kinetic_energy": "Sr 71%"}, {"frequency_cm-1": 87, "symmetry": "B2u (∥ b)", "relative_intensity": 9, "raman_active": false, "kinetic_energy": "Cu 43%, Se 32%, La 18%"}, {"frequency_cm-1": 93, "symmetry": "B1u (∥ c)", "relative_intensity": 29, "raman_active": false, "kinetic_energy": "Sr 32%, La 26%, Se 24%"}, {"frequency_cm-1": 101, "symmetry": "B3g", "relative_intensity": null, "raman_active": true, "kinetic_energy": "Cu 50%, Se 26%, Sr 24%"}, {"frequency_cm-1": 102, "symmetry": "B3u (∥ a)", "relative_intensity": 0, "raman_active": false, "kinetic_energy": "Sr 64%, La 33%"}, {"frequency_cm-1": 105, "symmetry": "B1u (∥ c)", "relative_intensity": 0, "raman_active": false, "kinetic_energy": "La 42%, Sr 26%, Se 26%"}, {"frequency_cm-1": 111, "symmetry": "Ag", "relative_intensity": null, "raman_active": true, "kinetic_energy": "Sr 69%, Se 17%"}, {"frequency_cm-1": 124, "symmetry": "B2u (∥ b)", "relative_intensity": 29, "raman_active": false, "kinetic_energy": "Sr 67%, Se 18%"}, {"frequency_cm-1": 130, "symmetry": "B2u (∥ b)", "relative_intensity": 1, "raman_active": false, "kinetic_energy": "La 70%, Se 17%"}, {"frequency_cm-1": 135, "symmetry": "B2g", "relative_intensity": null, "raman_active": true, "kinetic_energy": "Se 100%"}, {"frequency_cm-1": 142, "symmetry": "Au", "relative_intensity": null, "raman_active": false, "kinetic_energy": "Se 58%, La 42%"}, {"frequency_cm-1": 144, "symmetry": "B1g", "relative_intensity": null, "raman_active": true, "kinetic_energy": "Se 83%, Sr 17%"}, {"frequency_cm-1": 150, "symmetry": "B3u (∥ a)", "relative_intensity": 95, "raman_active": false, "kinetic_energy": "Se 59%, La 32%"}, {"frequency_cm-1": 153, "symmetry": "B1u (∥ c)", "relative_intensity": 43, "raman_active": false, "kinetic_energy": "Se 44%, Cu 34%, La 21%"}, {"frequency_cm-1": 155, "symmetry": "B3g", "relative_intensity": null, "raman_active": true, "kinetic_energy": "Se 75%, Sr 16%"}, {"frequency_cm-1": 165, "symmetry": "Ag", "relative_intensity": null, "raman_active": true, "kinetic_energy": "Se 88%"}, {"frequency_cm-1": 178, "symmetry": "Ag", "relative_intensity": null, "raman_active": true, "kinetic_energy": "Se 62%, Cu 33%", "motion": "stretches Cu–Se"}, {"frequency_cm-1": 179, "symmetry": "B1u (∥ c)", "relative_intensity": 3, "raman_active": false, "kinetic_energy": "Se 44%, Cu 28%, La 27%", "motion": "stretches Cu–Se"}, {"frequency_cm-1": 180, "symmetry": "B2u (∥ b)", "relative_intensity": 7, "raman_active": false, "kinetic_energy": "Se 45%, Cu 32%, La 17%", "motion": "stretches Cu–Se"}, {"frequency_cm-1": 183, "symmetry": "B3g", "relative_intensity": null, "raman_active": true, "kinetic_energy": "Se 63%, Cu 36%", "motion": "stretches Cu–Se"}, {"frequency_cm-1": 183, "symmetry": "B1g", "relative_intensity": null, "raman_active": true, "kinetic_energy": "S 92%", "motion": "stretches Cu–S"}, {"frequency_cm-1": 186, "symmetry": "B3u (∥ a)", "relative_intensity": 52, "raman_active": false, "kinetic_energy": "S 91%", "motion": "stretches Cu–S"}, {"frequency_cm-1": 189, "symmetry": "B2u (∥ b)", "relative_intensity": 45, "raman_active": false, "kinetic_energy": "Se 50%, La 44%"}, {"frequency_cm-1": 227, "symmetry": "B2u (∥ b)", "relative_intensity": 22, "raman_active": false, "kinetic_energy": "S 84%"}, {"frequency_cm-1": 228, "symmetry": "Ag", "relative_intensity": null, "raman_active": true, "kinetic_energy": "S 88%"}, {"frequency_cm-1": 251, "symmetry": "B1u (∥ c)", "relative_intensity": 100, "raman_active": false, "kinetic_energy": "S 87%"}, {"frequency_cm-1": 290, "symmetry": "B3g", "relative_intensity": null, "raman_active": true, "kinetic_energy": "S 98%"}]}, "ground_state": {"method": "r²SCAN+rVV10", "program": "dft", "energy_above_hull_meV_per_atom": 30, "magnetic_order": "none"}, "notes_on_the_results": {"notes": ["The second strongest line, at 150 cm⁻¹, is 95% as strong as the strongest, so a small error could make them change places.", "The Born charges, as means over directions and each element's atoms, are 2.76 for Sr, 3.88 for La, 0.43 for Cu, −2.31 for Se and −2.45 for S. A line's dipole needn't follow from the mean Born charges, since their principal values run from 2.52 to 4.81 for La, from −2.63 to −1.74 for Se and from −3.16 to −1.98 for S."]}, "run_times": {"this_property": ["r²SCAN+rVV10 finite-difference Γ-point phonons with their ground state (12 atoms, 81 k-points): 81 s on 16 vCPUs (AMD EPYC).", "r²SCAN DFPT permittivity and Born charges with their ground state (12 atoms, 81 k-points, further k-points of its own for the field's response): 54 s on 16 vCPUs (AMD EPYC).", "Together these used 36 vCPU-minutes."]}}